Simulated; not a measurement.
{"formula": "Ta3V4Sn", "space_group": "P4/mmm", "property": "magnetic moments under pressure", "method": {"name": "r²SCAN, from cells of slightly less and more volume with the shape and atoms relaxed, at 0 K", "program": "dft", "known_error": "In our tests of r²SCAN on three strongly magnetic metals, the net moment's fall with pressure was within 12% of the measured one in two of them, but three times too small in YFe₂, and in 29 crystals whose d ln m/d ln V was 1 or more, another meta-GGA found no magnetic order in half, and typically differed by a factor of two in the rest."}, "notes": ["r²SCAN can give V, Cr or Mn moments that are too large, or that the real metal lacks, and may then make it far too soft. In one test, on ten metals in which a third or more of the atoms were of those elements and had at least 1 μB, three bulk moduli were 24 to 43% below the measured ones, and the rest within 18%.", "The values leave out spin–orbit coupling.", "The remaining notes are on the crystal's structure and ground state.", "r²SCAN can give a metal moments that are too large, or that the real one lacks, and can choose the wrong order."], "structure": {"cell": {"a": 4.517, "c": 6.37}, "sites": [["Ta", "1a", 0, 0, 0], ["Ta", "1b", 0, 0, 0.5], ["Ta", "1c", 0.5, 0.5, 0], ["V", "4i", 0, 0.5, 0.2381], ["Sn", "1d", 0.5, 0.5, 0.5]], "relaxed_in": "r²SCAN", "starting_structure": "a calculated one from the Alexandria database"}, "values": {"log_moment_slope_with_log_volume": 2.17, "hydrostatic_bulk_modulus_GPa": 170}, "ground_state": {"method": "r²SCAN", "program": "dft", "energy_above_hull_meV_per_atom": 55, "magnetic_order": "antiferromagnetic"}, "notes_on_the_results": {"notes": ["With 2% less and more volume (steps of 0.02 in ln V), and the shape and atoms relaxed, in the same magnetic order, the pressure changes by +3.53 and −3.26 GPa, which is a bulk modulus of 170 GPa. Each 1% of volume changes a by 0.33% and c by 0.33%.", "The integral of the spin density's size, which is 0.84 μB per atom, changes by −4.38% when squeezed and by +4.28% when stretched, so d ln m/d ln V is 2.17."]}, "run_times": {"this_property": ["r²SCAN relaxation in a fixed cell, 5 runs (16 atoms, 384 k-points, spin-polarised): from 37 s to 3.5 min (both of those: 3 steps) on 16 vCPUs (Intel Xeon), summing to 7.2 min."]}}